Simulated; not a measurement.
{"formula": "Sc10Ga3As3", "space_group": "P-62m", "property": "relaxed structure and formation energy", "method": {"name": "r²SCAN", "program": "dft", "known_error": "On alloys and other crystals with few anions or none in our tests, it missed measured formation enthalpies by 0.05 eV per atom and volumes by 1.5% on average. Its competing phases and elements may have used any of our builds. Put on one zero, their energies agreed within 0.13 meV per atom in nine of ten, but about one magnetic run in fifty ended in another state."}, "notes": ["A learned potential took the relaxation's first steps, and DFT finished it. No distortion of lower symmetry was looked for, except any that an order of spins or orbitals brings, so the crystal may be unstable against one.", "The hull is built from a list of measured and predicted phases of these elements, in the same method. Most of those were relaxed by a learned potential and then loosely by DFT, which in a few left the potential's cell as it was.", "In our tests the cohesive energies of 22 transition metals missed by 0.4 eV per atom on average, and a compound carries its elements' errors in proportion.", "The states at the Fermi level are averaged over about 0.1 eV.", "A label such as Sc1 counts that element's sites, in the structure's order.", "Our list of phases has no other structure of this formula, so none was compared."], "caution": "Some of these results are doubtful; see the notes after them.", "structure": {"cell": {"a": 7.934, "c": 5.906}, "sites": [["Sc", "3f", 0.2398, 0, 0], ["Sc", "3g", 0.7595, 0, 0.5], ["Sc", "4h", "1/3", "2/3", 0.2465], ["Ga", "3f", 0.6062, 0, 0], ["As", "3g", 0.3926, 0, 0.5]], "relaxed_in": "r²SCAN", "before_relaxation": {"source": "a guess, made by putting other elements into another crystal's structure, and relaxing or resizing it with learned potentials", "space_group": "P-62m", "cell": {"a": 7.92, "c": 5.94}, "sites": [["Sc", "3f", 0.2419, 0, 0], ["Sc", "3g", 0.7598, 0, 0.5], ["Sc", "4h", "1/3", "2/3", 0.2449], ["Ga", "3f", 0.6063, 0, 0], ["As", "3g", 0.3917, 0, 0.5]]}}, "values": {"formation_energy_eV_per_atom": -0.943, "energy_above_hull_meV_per_atom": 0, "cohesive_energy_eV_per_atom": 4.53, "band_gap_eV": 0.0, "states_at_fermi_level_per_eV_per_atom": 0.45, "unenhanced_sommerfeld_coefficient_mJ_per_K2_per_mol_of_atoms": 1.06, "density_g_per_cm3": 4.56, "volume_Å3_per_atom": 20.12, "magnetic_order": "ferromagnetic", "kind_of_order_is_decided_in_this_method": false, "net_moment_μB_per_formula_unit": 1.08, "dimensions_of_bonding": 3, "is_polar": false, "nearest_neighbours_Å": {"Sc–As": 2.72, "Sc–Ga": 2.73}, "neighbours": {"Sc1": "3 Ga (2 at 2.73 and 1 at 2.91 Å), 2 As at 3.19 Å and 10 Sc (2 at 3.30, 4 at 3.41 and 4 at 3.51 Å)", "Sc2": "3 As (2 at 2.72 and 1 at 2.91 Å), 2 Ga at 3.19 Å and 10 Sc (2 at 3.31, 4 at 3.42 and 4 at 3.51 Å)", "Sc3": "3 Ga at 2.84 Å, 3 As at 2.87 Å and 8 Sc (2 at 2.91 to 2.99 and 6 at 3.41 to 3.42 Å)", "Ga": "9 Sc at 2.73 to 3.19 Å", "As": "9 Sc at 2.72 to 3.19 Å"}, "lowest_mixture_of_other_formulas": [{"formula": "Sc5Ga2As", "space_group": "Amm2", "share_of_atoms": 0.75, "formation_energy_eV_per_atom": -0.836, "structure_is_by_analogy": true}, {"formula": "Sc5As3", "space_group": "Pnma", "share_of_atoms": 0.25, "formation_energy_eV_per_atom": -1.244, "structure_is_from": "the Materials Project"}], "energy_above_that_mixture_meV_per_atom": -5}, "notes_on_the_results": {"notes": ["Through its 2 As, Sc1 shares corners with 16 Sc (Sc–As–Sc 68 to 135°). Through its 3 As, Sc2 shares edges with 4 Sc, and corners with 16 Sc (Sc–As–Sc 72 to 143°). Through its 3 As, Sc3 shares a face with 1 Sc, edges with 3 Sc, and corners with 15 Sc (Sc–As–Sc 68 to 145°). That count leaves out Ga.", "The formation energy is relative to hcp Sc (ferromagnetic in r²SCAN, unlike the real metal; the moments lower that metal by about 40 meV per Sc atom), α-Ga and black As (not its usual form).", "The relaxed crystal is itself among the listed phases, one built by analogy with a form of Sc₁₀Ge₃As₃.", "The magnetic order is undecided, since the lowest states are too close to rank with confidence. DFT often gives a metal weak moments that the real one lacks, so this one's may not be real."]}, "run_times": {"relaxation_and_ground_state": ["The learned potential PET-MAD, first guess at the structure, which DFT may not use (16 atoms): 13 s on 4 vCPUs (AMD EPYC).", "r²SCAN single point, 7 runs (16 atoms): from 21 s (175 k-points, light settings) to 79 s (175 k-points, spin-polarised, light settings) on 4 vCPUs (AMD EPYC), summing to 5.2 min.", "r²SCAN single point, 7 runs: from 15 s (16 atoms, 441 k-points) to 45 s (16 atoms, 441 k-points, spin-polarised) on 16 vCPUs (AMD EPYC), summing to 3.8 min.", "r²SCAN relaxation (16 atoms, 175 k-points, 5 steps): 15 s on 16 vCPUs (AMD EPYC).", "r²SCAN single point with band energies (16 atoms, 441 k-points, bands at 92 k-points, spin-polarised): 70 s on 16 vCPUs (AMD EPYC).", "Together these used 1.8 vCPU-hours."]}}